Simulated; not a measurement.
{"what": "Decomposition of CH2CHOH in the gas", "formula": "C2H4O", "about": "The first step by which one uncharged molecule falls into two, in the gas, which competes with atomic layer deposition. Routes of several steps, chains of radicals, reactions between molecules and those on surfaces weren't searched, and any of them can be far faster. The molecule is a precursor, a co-reactant or a possible by-product of a cycle that deposits a conductor, and may never have been made. Formulas show which atoms are joined, and no multiple bonds.", "method": {"program": "The DFT code, in Gaussian basis sets, with all electrons and scalar relativity (X2C), but for the values that are marked as in plane waves.", "search": "The learned potential OrbMol-v2 searched each species' shapes, conformers and spins. It also ranked the breaking of every bond outside a ring, and the usual eliminations, in which an atom or group moves through a ring of up to six to another that then leaves. It sought the saddles of up to six with low products. DFT followed the loss of each ligand from a metal, and what the potential found likeliest of the rest. Retro-ene steps, those that break two bonds of a ring, and most within one alkyl group weren't searched.", "structures": "The lowest few forms of each low spin, and the saddles, were relaxed in PBE0-D3(BJ), which also gave the harmonic vibrations. That used x2c-TZVPPall on C and H, and the energies' basis on other atoms.", "energies": "Single points on those structures, each with a search for lower electronic states, in x2c-TZVPPall (quadruple zeta from K on) with added diffuse functions, and with no counterpoise correction. Open shells are unrestricted, and so is a singlet where that lowers it. Each species has the spin that is lowest in ωB97M-V, which is the main method, and a saddle has the molecule's. ωB97M(2) is a double hybrid, which can fail badly for a partly filled d shell.", "CCSD(T)": "On restricted Hartree–Fock orbitals, in x2c-TZVPPall, plus MP2's change on going to x2c-QZVPPall with added diffuse functions. Hf to Hg instead have cc-pwCVTZ-PP and cc-pwCVQZ-PP, with core potentials. The valence is correlated, with any shells just under it. It isn't extrapolated to a complete basis.", "plane_waves": "Four functionals that are used on metals' surfaces are shown for comparison, and enter no rate. They are PAW single points on the same structures and spins, with 10 Å or more between periodic images, and cutoffs centred on 510 or 570 eV. RPBE has no dispersion, and optB88-vdW is close kin to rev-vdW-DF2, so their agreement shows little.", "thermal_terms": "An ideal gas of rigid rotors with unscaled harmonic vibrations, in one conformer. The entropy of modes under about 100 cm⁻¹ is damped by Grimme's formula. All the methods share these terms, and the spin–orbit shift.", "charges_and_bond_orders": "Intrinsic charges come from the DFT code's own form of intrinsic atomic orbitals, and bond orders are Wiberg–Mayer indices in similar orbitals.", "rates": "A channel with a saddle has transition-state theory's rate, with no tunnelling. One without is a rough ceiling, as no path was calculated: the equilibrium constant, times the rate at which its products would rejoin at every collision of hard spheres 5 Å across. That ceiling and kT/h cap every channel. A barrier to rejoining, a change of spin or the need to line up can make the real rate lower by powers of ten. Each is then slowed to 100 Pa of N2 by Lindemann and Hinshelwood's formula, with strong collisions and harmonic states. They're forward rates alone, and an error of 10 kJ/mol changes one 8-fold at 300 °C. The shared entropies' error can be tenfold too, and isn't in the spread."}, "check_against_measurements": "A check on 9 measured activation energies (of β-hydride elimination from alkyls of B, Al and Ga, and of the decay of SiH4, Si2H6 and GeH4) missed its marks, as only 5 gave a saddle in PBE0. With ωB97M-V added for such saddles, 9 of the same cases give one, and ωB97M-V is off by a mean of 10 kJ/mol (6.3%), and most on Si2H6, whose saddle lies under its products. Its changes between like molecules are 83% off, and too few are clear for a verdict. On 36 measured main-group bond enthalpies (nearly all to H, halogens or alkyls, and none of them to Ga or In), ωB97M-V is off by a mean of 10 kJ/mol (3.1%), and passes the marks that were set beforehand. Those had too few cases like this molecule's fastest channel to check it. Against 5 measured rates of silanes' and aluminium alkyls' eliminations at high pressure, the rates were off by a mean factor of 18.1 in ωB97M-V, 19.8 in PBE0-D3(BJ) and 86.0 in r²SCAN-D4. As free-energy barriers, in ωB97M-V, 8 differences between them of over 0.2 eV (0.68 on average) were 29% off, and 100% had the right sign. So ωB97M-V missed our pass mark (tenfold, with differences under 50% off and 85% right in sign). No transition metal's rate was checked, nor the slowing at low pressure.", "searched": {"starts_of_the_molecule": 32, "channels_ranked_by_the_learned_potential": 7, "saddles_sought": 2, "saddles_that_it_found": 2}, "doubts": ["A molecule with a ring or a multiple bond often falls apart fastest by a shift of hydrogen, a retro-ene step or its ring's opening, which the total lacks."], "channels": [{"reaction": "CH2CHOH → C2H2 + H2O", "how": "H moves from C to O through a ring of 4 atoms, and the bond between that O and C breaks", "products_less_the_molecule": {"enthalpy_at_298_K_kJ_per_mol": {"ωB97M-V": 124.0, "PBE0-D3(BJ)": 147.1, "r²SCAN-D4": 141.4, "ωB97M(2)": 117.5, "CCSD(T)": 111.3}, "agreement": "They agree on its sign, and span 36 kJ/mol, or 29% of ωB97M-V's.", "the_same_in_plane_waves": {"rev-vdW-DF2": 136.2, "r²SCAN+rVV10": 143.9, "optB88-vdW": 132.6, "RPBE": 118.8}, "PBE0-D3(BJ)_entropy_at_298_K_and_1_bar_J_per_mol_K": 133}, "saddle": {"notes": "It's the lowest of 16 tries with the learned potential, refined in PBE0-D3(BJ). It was followed downhill to both sides in PBE0-D3(BJ).", "over_the_molecule": {"enthalpy_at_298_K_kJ_per_mol": {"ωB97M-V": 323.8, "PBE0-D3(BJ)": 330.3, "r²SCAN-D4": 323.5, "ωB97M(2)": 328.3, "CCSD(T)": 328.9}, "agreement": "They agree on its sign, and span 7 kJ/mol, or 2% of ωB97M-V's.", "the_same_in_plane_waves": {"rev-vdW-DF2": 308.9, "r²SCAN+rVV10": 323.6, "optB88-vdW": 313.2, "RPBE": 310.4}, "PBE0-D3(BJ)_entropy_at_298_K_and_1_bar_J_per_mol_K": 7}, "in_PBE0-D3(BJ)": {"imaginary_wavenumber_cm⁻¹": 1124, "breaking": [{"bond": "C–H", "length_Å": 1.627, "PBE0_order": 0.29}, {"bond": "C–O", "length_Å": 1.624, "PBE0_order": 0.64}], "forming": [{"bond": "O–H", "length_Å": 1.101, "PBE0_order": 0.51}], "atoms_Å": "C 0.000 0.000 0.000; H -0.888 0.092 0.612; H 1.514 0.090 -0.589; C 0.017 -0.466 -1.200; H -0.495 -0.858 -2.066; O 1.576 -0.288 -1.621; H 2.008 -1.153 -1.606"}}, "forward_rate_at_300_°C": {"log10_per_s_in_100_Pa_of_N2": {"ωB97M-V": -16.0, "PBE0-D3(BJ)": -16.6, "r²SCAN-D4": -16.0, "ωB97M(2)": -16.4, "CCSD(T)": -16.5}, "in_ωB97M-V": {"at_high_pressure": {"log10_per_s": -16.0, "Arrhenius_energy_kJ_per_mol": 329, "log10_of_the_prefactor_per_s": 14.0}, "log10_of_the_share_of_10_Pa_of_this_reactant_that_this_step_alone_would_split_at_equilibrium": -0.3}}}, {"reaction": "CH2CHOH → CH2CHO + H", "how": "a covalent bond breaks", "products_less_the_molecule": {"enthalpy_at_298_K_kJ_per_mol": {"ωB97M-V": 354.5, "PBE0-D3(BJ)": 341.3, "r²SCAN-D4": 333.9, "ωB97M(2)": 355.5, "CCSD(T)": 356.5}, "agreement": "They agree on its sign, and span 23 kJ/mol, or 6% of ωB97M-V's.", "the_same_in_plane_waves": {"rev-vdW-DF2": 349.6, "r²SCAN+rVV10": 333.5, "optB88-vdW": 342.4, "RPBE": 323.1}, "PBE0-D3(BJ)_entropy_at_298_K_and_1_bar_J_per_mol_K": 118}, "ceiling_on_the_forward_rate_at_300_°C": {"log10_per_s_in_100_Pa_of_N2": {"ωB97M-V": -16.2, "PBE0-D3(BJ)": -15.1, "r²SCAN-D4": -14.5, "ωB97M(2)": -16.3, "CCSD(T)": -16.3}, "in_ωB97M-V": {"at_high_pressure": {"log10_per_s": -15.5, "Arrhenius_energy_kJ_per_mol": 356, "log10_of_the_prefactor_per_s": 17.0}, "log10_of_the_share_of_10_Pa_of_this_reactant_that_this_step_alone_would_split_at_equilibrium": -11.0}}}, {"reaction": "CH2CHOH → CH2CO + H2", "how": "H moves from C to H through a ring of 4 atoms, and the bond between that H and O breaks", "products_less_the_molecule": {"enthalpy_at_298_K_kJ_per_mol": {"ωB97M-V": 73.4, "PBE0-D3(BJ)": 82.1, "r²SCAN-D4": 65.5, "ωB97M(2)": 72.0, "CCSD(T)": 76.9}, "agreement": "They agree on its sign, and span 17 kJ/mol, or 23% of ωB97M-V's.", "the_same_in_plane_waves": {"rev-vdW-DF2": 56.5, "r²SCAN+rVV10": 66.4, "optB88-vdW": 52.3, "RPBE": 45.0}, "PBE0-D3(BJ)_entropy_at_298_K_and_1_bar_J_per_mol_K": 116}, "saddle": {"notes": "It's the lowest of 24 tries with the learned potential, refined in PBE0-D3(BJ). It was followed downhill to both sides in PBE0-D3(BJ).", "over_the_molecule": {"enthalpy_at_298_K_kJ_per_mol": {"ωB97M-V": 351.7, "PBE0-D3(BJ)": 337.3, "r²SCAN-D4": 325.0, "ωB97M(2)": 353.9, "CCSD(T)": 356.7}, "agreement": "They agree on its sign, and span 32 kJ/mol, or 9% of ωB97M-V's.", "the_same_in_plane_waves": {"rev-vdW-DF2": 312.3, "r²SCAN+rVV10": 324.7, "optB88-vdW": 318.6, "RPBE": 308.6}, "PBE0-D3(BJ)_entropy_at_298_K_and_1_bar_J_per_mol_K": 1}, "in_PBE0-D3(BJ)": {"imaginary_wavenumber_cm⁻¹": 1965, "breaking": [{"bond": "C–H", "length_Å": 1.34, "PBE0_order": 0.45}, {"bond": "O–H", "length_Å": 1.397, "PBE0_order": 0.14}], "forming": [{"bond": "H–H", "length_Å": 0.978, "PBE0_order": 0.25}], "atoms_Å": "C 0.000 0.000 0.000; H -1.061 0.136 0.133; H 0.706 0.491 0.658; C 0.482 -0.768 -0.968; H -0.613 -1.222 -1.594; O 1.535 -1.223 -1.512; H 0.245 -1.526 -1.952"}}, "forward_rate_at_300_°C": {"log10_per_s_in_100_Pa_of_N2": {"ωB97M-V": -18.9, "PBE0-D3(BJ)": -17.6, "r²SCAN-D4": -16.5, "ωB97M(2)": -19.1, "CCSD(T)": -19.3}, "in_ωB97M-V": {"at_high_pressure": {"log10_per_s": -18.9, "Arrhenius_energy_kJ_per_mol": 357, "log10_of_the_prefactor_per_s": 13.7}, "log10_of_the_share_of_10_Pa_of_this_reactant_that_this_step_alone_would_split_at_equilibrium": 0.0}}}], "these_channels_together": {"conditions": "10 Pa of the vapour in 100 Pa of N2. In ωB97M-V at 300 °C the fastest is CH2CHOH → C2H2 + H2O, which has the rate of its saddle. It's for single molecules, with no oligomer counted.", "fastest_of_them_at_300_°C": {"ωB97M-V": "CH2CHOH → C2H2 + H2O", "PBE0-D3(BJ)": "CH2CHOH → CH2CHO + H", "r²SCAN-D4": "CH2CHOH → CH2CHO + H", "ωB97M(2)": "CH2CHOH → CH2CHO + H", "CCSD(T)": "CH2CHOH → CH2CHO + H"}, "log10_of_the_forward_rate_per_s": {"100 °C": {"ωB97M-V": -32.0, "PBE0-D3(BJ)": -31.4, "r²SCAN-D4": -30.4, "ωB97M(2)": -32.6, "CCSD(T)": -32.7}, "200 °C": {"ωB97M-V": -22.2, "PBE0-D3(BJ)": -21.5, "r²SCAN-D4": -20.7, "ωB97M(2)": -22.6, "CCSD(T)": -22.7}, "300 °C": {"ωB97M-V": -15.8, "PBE0-D3(BJ)": -15.1, "r²SCAN-D4": -14.5, "ωB97M(2)": -16.0, "CCSD(T)": -16.1}, "400 °C": {"ωB97M-V": -11.3, "PBE0-D3(BJ)": -10.7, "r²SCAN-D4": -10.2, "ωB97M(2)": -11.5, "CCSD(T)": -11.5}}, "spread_across_methods_in_powers_of_ten": {"100 °C": 2.3, "200 °C": 1.9, "300 °C": 1.6, "400 °C": 1.3}, "°C_at_which_the_forward_rate_reaches_0.01_per_s": {"ωB97M-V": 790, "PBE0-D3(BJ)": 775, "r²SCAN-D4": 750, "ωB97M(2)": 795, "CCSD(T)": 800}, "°C_at_which_CH2CHOH → C2H2 + H2O_alone_would_split_1%_of_10_Pa_of_its_reactant_at_equilibrium": {"ωB97M-V": 160, "PBE0-D3(BJ)": 240, "r²SCAN-D4": 220, "ωB97M(2)": 135, "CCSD(T)": 115}}, "species": [{"species": "CH2CHOH", "spin_in_ωB97M-V": "singlet", "in_PBE0-D3(BJ)": {"bond_lengths_Å": {"C–H": [1.08], "C–C": [1.33], "C–O": [1.35], "O–H": [0.96]}, "dipole_moment_D": 0.95, "highest_filled_level_eV": -6.88, "orbital_gap_eV": 6.71, "zero_point_energy_kJ_per_mol": 149.3, "entropy_at_298_K_J_per_mol_K": 255, "atoms_Å": "C 0.000 0.000 0.000; H -0.895 0.265 0.543; H 0.950 0.077 0.517; C -0.088 -0.404 -1.260; H -1.035 -0.482 -1.780; O 0.932 -0.768 -2.069; H 1.761 -0.691 -1.588"}}, {"species": "CH2CHO", "spin_in_ωB97M-V": "doublet", "in_PBE0-D3(BJ)": {"bond_lengths_Å": {"C–H": [1.08, 1.1], "C–C": [1.42], "C–O": [1.23]}, "atoms_Å": "C 0.000 0.000 0.000; H -0.043 -0.919 -0.571; H -0.846 0.294 0.608; C 1.170 0.801 -0.063; H 1.173 1.730 0.535; O 2.149 0.502 -0.739"}}, {"species": "H", "spin_in_ωB97M-V": "doublet"}, {"species": "C2H2", "spin_in_ωB97M-V": "singlet", "in_PBE0-D3(BJ)": {"bond_lengths_Å": {"C–H": [1.06], "C–C": [1.2]}, "atoms_Å": "C 0.000 0.000 0.000; H 0.705 0.551 0.575; C -0.793 -0.620 -0.647; H -1.498 -1.171 -1.223"}}, {"species": "H2O", "spin_in_ωB97M-V": "singlet", "in_PBE0-D3(BJ)": {"bond_lengths_Å": {"O–H": [0.96]}, "atoms_Å": "O 0.000 0.000 0.000; H 0.387 0.225 -0.847; H -0.106 -0.952 -0.023"}}, {"species": "CH2CO", "spin_in_ωB97M-V": "singlet", "in_PBE0-D3(BJ)": {"bond_lengths_Å": {"C–H": [1.08], "C–C": [1.31], "C–O": [1.16]}, "atoms_Å": "C 0.000 0.000 0.000; H 0.472 -0.919 0.310; H -1.071 0.066 -0.116; C 0.737 1.052 -0.238; O 1.390 1.983 -0.449"}}, {"species": "H2", "spin_in_ωB97M-V": "singlet", "in_PBE0-D3(BJ)": {"bond_lengths_Å": {"H–H": [0.74]}, "atoms_Å": "H 0.000 0.000 0.000; H -0.017 0.678 -0.309"}}], "relaxed_again_in_plane_waves": {"method": "From the same search, relaxed in rev-vdW-DF2 with the spin held, and with vibrations by finite differences. Its entropy is harmonic, at 1 bar, with softer modes raised to 50 cm⁻¹.", "species": [{"species": "CH2CHOH", "in_rev-vdW-DF2": {"spin": "singlet", "entropy_at_298_K_J_per_mol_K": 256, "wavenumbers_cm⁻¹_(imaginary_as_negative)": "460 477 687 785 932 952 1083 1285 1314 1400 1644 3060 3098 3161 3653"}}]}, "run_times": ["search over shapes, conformers and spins, with the learned potential OrbMol-v2, 6 runs (2 to 7 atoms): 12 to 21 s each on 4 vCPUs (AMD EPYC, Intel Xeon).", "rev-vdW-DF2 relaxations and vibrations in plane waves, in the DFT code (7 atoms): 330 s on 8 vCPUs (AMD EPYC).", "single points in four functionals in plane waves, in the DFT code, 10 runs (1 to 7 atoms): 37 to 120 s each on 8 vCPUs (AMD EPYC).", "PBE0-D3(BJ) relaxations and vibrations, in the DFT code, 7 runs (1 to 7 atoms): 3 to 50 s each on 4 vCPUs (AMD EPYC).", "single points in four functionals, with PBE0's charges and bond orders, in the DFT code, 9 runs (1 to 7 atoms): 4 to 29 s each on 4 vCPUs (AMD EPYC).", "survey of the ways to fall apart, with the learned potential OrbMol-v2 (7 atoms): 27 s on 4 vCPUs (AMD EPYC).", "CCSD(T) in a triple-zeta basis, and MP2 in a quadruple-zeta one, in the DFT code, 9 runs (1 to 7 atoms): 2 to 24 s each on 4 vCPUs (AMD EPYC).", "search for a saddle point, with the learned potential OrbMol-v2, 2 runs (7 atoms): 56 to 58 s each on 4 vCPUs (AMD EPYC).", "PBE0-D3(BJ) saddle search and vibrations, in the DFT code, 2 runs (7 atoms): 55 to 64 s each on 4 vCPUs (AMD EPYC)."]}